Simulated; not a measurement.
{"formula": "Mg4NiIn", "space_group": "C2/c", "property": "electric field gradients and quadrupole couplings", "method": {"name": "r²SCAN", "program": "our DFT code", "known_error": "In our tests on 74 crystals, 83 quadrupole couplings of various elements lay typically 10% from the measured ones, and within 25% four times in five, though small ones can be far off."}, "notes": ["The gradients are for atoms at rest. Vzz is the tensor's principal value of largest size. A coupling is the size of eQVzz/h, for the isotope's tabulated quadrupole moment Q (Stone, IAEA, INDC(NDS)-0833, 2021). A site's number counts its element's sites in the structure's order.", "Spin–orbit coupling is left out, which can move the gradients at and beside In. In our tests it moved some heavy elements' by next to nothing, and Bi's in Bi₂Se₃ by over half.", "The gradient at Ni is less sure than the known error says. In our repeats of gradients over 0.3 × 10²¹ V/m² that passed our other checks, our DFT code's and VASP's sizes differed by over a quarter at 17 of 48 sites of Ni and 12 of 44 of Ir, against 4% of all others."], "caution": "Some of these results are doubtful; see the notes after them.", "values": {"sites": {"Mg1": {"Vzz_1e21_V_per_m2": -1.27, "asymmetry": 0.42, "isotope": "25Mg", "quadrupole_coupling_size_MHz": 6.11, "highest_NQR_line_MHz": 1.78}, "Mg2": {"Vzz_1e21_V_per_m2": -1.06, "asymmetry": 0.87, "isotope": "25Mg", "quadrupole_coupling_size_MHz": 5.12, "highest_NQR_line_MHz": 1.38}, "Ni": {"Vzz_1e21_V_per_m2": -4.18, "asymmetry": 0.21, "isotope": "61Ni", "quadrupole_coupling_size_MHz": 16.4, "highest_NQR_line_MHz": 8.24}, "In": {"Vzz_1e21_V_per_m2": -4.05, "asymmetry": 0.66, "Vzz_axis": "at 63° to its shortest bond (to Mg)", "isotope": "115In", "quadrupole_coupling_size_MHz": 75.7, "highest_NQR_line_MHz": 12.2}}}, "structure": {"cell": {"a": 8.023, "b": 12.422, "c": 5.194, "beta": 109.35}, "sites": [["Mg", "8f", 0.1095, 0.1677, 0.0582], ["Mg", "8f", 0.221, 0.4234, 0.3556], ["Ni", "4e", 0, 0.0022, 0.25], ["In", "4e", 0, 0.6293, 0.25]], "relaxed_in": "r²SCAN", "starting_structure": "a calculated one from the Alexandria database"}, "ground_state": {"method": "r²SCAN", "program": "our DFT code", "energy_above_hull_meV_per_atom": 14, "magnetic_order": "none"}, "notes_on_the_results": {"notes": ["At In, a coarser mesh of k-points changes the gradient by 7%.", "By Löwdin's projections, In's p orbital along the axis of Vzz holds 1.27 electrons, and the two across it 1.21 each on average. These counts move charge from anions to cations, so they compare only between sites with like neighbours, and to about 0.03 electron. In our tests an imbalance of under 0.2 electron followed the gradient poorly.", "At Mg1, Mg2 and Ni, a coarser mesh of k-points may change the gradient by up to a quarter, or by 0.04 × 10²¹ V/m² where it is small.", "Where the asymmetry is near 1, Vzz's sign and axis say little.", "The remaining notes are on the crystal's structure and ground state.", "The crystal lies 14 meV per atom above another structure of this formula, one from Alexandria in space group Immm."]}, "run_times": {"this_property": ["Our DFT code, r²SCAN single point with electric field gradients, 2 runs (12 atoms): 15 s (384 k-points) and 39 s (825 k-points) on 16 vCPUs.", "Our DFT code, r²SCAN single point (12 atoms, 384 k-points): 20 s on 16 vCPUs (AMD EPYC).", "Together these used 20 vCPU-minutes."]}}